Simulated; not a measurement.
{"formula": "CsRhPuS3", "space_group": "P2_1/m", "property": "relaxed structure and formation energy", "method": {"name": "r²SCAN+rVV10", "program": "dft", "known_error": "On compounds of Pa to Cm in our tests, with or without rVV10, it missed over 50 measured formation enthalpies by 0.07 to 0.08 eV per atom and 147 volumes by 2.2% on average."}, "notes": ["A learned potential took the relaxation's first steps, and DFT finished it. No distortion of lower symmetry was looked for, except any that an order of spins or orbitals brings, so the crystal may be unstable against one.", "The values with spin–orbit coupling rest on a further run, with no atom moved and the spins started along c. All the others leave it out. With Pa to Cm we haven't tested the coupling's effect on the formation energy against measurement, and it can differ much between functionals and between programs.", "The hull is built from a list of measured and predicted phases of these elements, in the same method. Most of those were relaxed by a learned potential and then loosely by DFT, which in a few left the potential's cell as it was.", "In our tests the cohesive energies of 22 transition metals missed by 0.4 eV per atom on average, and a compound carries its elements' errors in proportion.", "In our tests the cohesive energies of Th to Cm missed by up to 1 eV per atom.", "The density takes Pu's mass number as 244.", "The states at the Fermi level are averaged over about 0.1 eV.", "A label such as S1 counts that element's sites, in the structure's order.", "The formation energy is relative to bcc Cs, fcc Rh, distorted δ-Pu (not its usual form, antiferromagnetic in r²SCAN+rVV10, unlike the real metal) and orthorhombic S₈.", "Our list of phases has no other structure of this formula, so none was compared.", "A partly filled 5f shell has several states in r²SCAN, and a calculation can end in one that is up to 0.1 eV per atom above the lowest, with another gap and another ranking of the magnetic orders.", "The moments on plutonium are the spins alone, without the orbital moment, which opposes the spin and is usually as large or larger. The real moments on plutonium, and their order, may be quite different, or they may vanish. With five 5f electrons plutonium's real moment is about 1 μB at most, and with six it is zero, so a larger spin here doesn't mean a larger real moment.", "Plutonium has no stable isotope, so this crystal is radioactive.", "r²SCAN puts the filled 5f levels of plutonium too high and the empty ones too low, which can close a gap.", "r²SCAN+rVV10 can give a metal moments that are too large, or that the real one lacks, and can choose the wrong order."], "structure": {"cell": {"a": 9.206, "b": 4.043, "c": 9.529, "beta": 110.74}, "sites": [["Cs", "2e", 0.2085, 0.25, 0.2479], ["Rh", "2e", 0.079, 0.25, 0.5922], ["Pu", "2e", 0.6766, 0.25, 0.1493], ["S", "2e", 0.1322, 0.25, 0.8579], ["S", "2e", 0.5281, 0.25, 0.8451], ["S", "2e", 0.817, 0.25, 0.4524]], "relaxed_in": "r²SCAN+rVV10", "before_relaxation": {"source": "a calculated one from the Alexandria database", "space_group": "P2_1/m", "cell": {"a": 9.277, "b": 4.027, "c": 9.7, "beta": 111.17}, "sites": [["Cs", "2e", 0.209, 0.25, 0.2459], ["Rh", "2e", 0.0804, 0.25, 0.5934], ["Pu", "2e", 0.6746, 0.25, 0.1504], ["S", "2e", 0.1371, 0.25, 0.8568], ["S", "2e", 0.5277, 0.25, 0.8511], ["S", "2e", 0.8122, 0.25, 0.4479]]}}, "values": {"formation_energy_eV_per_atom": -1.396, "energy_above_hull_meV_per_atom": 103, "cohesive_energy_eV_per_atom": 4.65, "band_gap_eV": 0.0, "states_at_fermi_level_per_eV_per_atom": 0.6, "unenhanced_sommerfeld_coefficient_mJ_per_K2_per_mol_of_atoms": 1.41, "density_g_per_cm3": 5.77, "volume_Å3_per_atom": 27.64, "magnetic_order": "antiferromagnetic", "kind_of_order_is_decided_in_this_method": true, "net_moment_μB_per_formula_unit": 0.0, "formation_energy_with_spin_orbit_eV_per_atom": -1.401, "band_gap_with_spin_orbit_eV": 0.0, "states_at_fermi_level_with_spin_orbit_per_eV_per_atom": 0.61, "dimensions_of_bonding": 3, "is_polar": false, "nearest_neighbours_Å": {"Rh–S": 2.31, "Pu–S": 2.7, "Cs–S": 3.5}, "neighbours": {"Cs": "7 S at 3.50 to 3.57 Å", "Rh": "4 S (1 at 2.31, 2 at 2.34 and 1 at 2.40 Å), 2 Rh at 2.73 Å and 2 Pu at 3.36 Å [RhS₄ tetrahedron, angles 104 to 120°]", "Pu": "6 S at 2.70 to 2.78 Å and 2 Rh at 3.36 Å [PuS₆ octahedron, angles 85 to 97°]", "S1": "1 Rh at 2.40 Å, 2 Pu at 2.70 Å and 3 Cs (1 at 3.53 and 2 at 3.56 Å)", "S2": "3 Pu (1 at 2.73 and 2 at 2.78 Å) and 2 Cs at 3.50 Å", "S3": "3 Rh (1 at 2.31 and 2 at 2.34 Å), 1 Pu at 2.71 Å and 2 Cs at 3.57 Å"}, "shortest_distances_of_other_pairs_Å": {"Cs–Rh": 3.87}, "lowest_mixture_of_other_formulas": [{"formula": "CsPuS2", "space_group": "P6_3/mmc", "share_of_atoms": 0.667, "formation_energy_eV_per_atom": -1.956, "structure_is_from": "Alexandria"}, {"formula": "Rh17S15", "space_group": "Pm-3m", "share_of_atoms": 0.232, "formation_energy_eV_per_atom": -0.563, "structure_is_from": "the Materials Project"}, {"formula": "Rh3S4", "space_group": "C2/m", "share_of_atoms": 0.101, "formation_energy_eV_per_atom": -0.633, "structure_is_from": "the Materials Project"}], "energy_above_that_mixture_meV_per_atom": 103}, "notes_on_the_results": {"notes": ["Through its 4 S, Rh shares edges with 2 Rh and 2 Pu, and corners with 2 Rh (Rh–S–Rh 120°) and 1 Pu. Through its 6 S, Pu shares edges with 2 Rh and 4 Pu, and a corner with 1 Rh. That count leaves out Cs."]}, "run_times": {"relaxation_and_ground_state": ["The learned potential PET-OMat, first guess at the structure, which DFT may not use (12 atoms): 9 s on 4 vCPUs (Intel Xeon).", "r²SCAN+rVV10 single point (12 atoms, 32 k-points, spin-polarised): 5.2 min on 4 vCPUs (Intel Xeon).", "r²SCAN+rVV10 single point, 17 runs (spin-polarised): from 27 s (12 atoms, 144 k-points, light settings) to 38 min (48 atoms, 72 k-points) on 16 vCPUs, summing to 60 min.", "r²SCAN+rVV10 single point, 2 runs (48 atoms, 72 k-points, spin-polarised): 29 to 80 min each on 32 vCPUs (Intel Xeon).", "r²SCAN+rVV10 relaxation, 5 runs (spin-polarised): from 3.1 min (24 atoms, 64 k-points, 5 steps) to 38 min (48 atoms, 32 k-points, 7 steps) on 16 vCPUs (Intel Xeon), summing to 66 min.", "r²SCAN+rVV10 relaxation (48 atoms, 32 k-points, spin-polarised, 5 steps): 1.9 h on 32 vCPUs (Intel Xeon).", "r²SCAN+rVV10 single point with band energies, 2 runs (24 atoms, 144 k-points, bands at 132 k-points, spin-polarised): 5.7 min each on 16 vCPUs (Intel Xeon).", "r²SCAN+rVV10 single point with density of states (24 atoms, 30 k-points, 240-point k-mesh for the density of states, spin-polarised): 1.7 min on 16 vCPUs (Intel Xeon).", "r²SCAN+rVV10+SOC single point with density of states (24 atoms, 30 k-points, 240-point k-mesh for the density of states): 38 min on 16 vCPUs (Intel Xeon).", "Together these used 167 vCPU-hours."]}}